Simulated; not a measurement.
{"formula": "Sc3Au4Zn2Ga2", "space_group": "P-3m1", "property": "orbital make-up of the electronic states", "method": {"name": "r²SCAN, with Löwdin's projections of the states", "program": "our DFT code", "known_error": "In our tests on 61 crystals, our DFT code and VASP agreed within 0.05 eV on a centre and 1 point on a share nine times in ten, but another choice of orbitals often changes a share by 10 to 60% of itself, and typically moves a centre by 0.1 eV, or by 0.3 for an early metal's d and 0.7 for a metal's p."}, "notes": ["Our DFT code projects the states on free atoms' orbitals, made orthogonal by Löwdin's method, and our own script averages over energy, so counts and shares are approximate.", "A shell's centre is the mean energy of the middle 80% of its filled states, over all its element's atoms, and its marks are the means around their 10% and 90% points. Its count includes its share of the bonds, so a formally empty shell has one too.", "In our tests against measurement (in arXiv:1505.05245 and arXiv:2007.11150), r²SCAN put the d states of Zn and Cd 1.6 to 3.2 eV too high.", "Energies are from the Fermi level, and states are counted down to −12 eV, or −17 for Sc 3d, Zn 3d, Ga 4s and Ga 4p. A shell may have gaps between its marks, so its centre is a mean and needn't be a level. Weight in a distant band can pull a mark far out, and the centre too.", "Densities of states are of both spins, and are converged to about 5%, except beside narrow peaks and in dips. Those at the Fermi level are averaged over about 0.1 eV, so beside a steep edge they take in its tail.", "The rest of the states lies in shells that aren't named, such as most elements' outer s, or in no orbital, as between the atoms. Most metals' empty p shells aren't projected on, so their neighbours' counts and shares take in part of that weight.", "The d shell of Sc is wide enough to take in part of the neighbours' states, so its weight in the filled states and at the Fermi level can be too high.", "These states are calculated without spin–orbit coupling, which would split Au 5d."], "structure": {"cell": {"a": 4.42, "c": 12.153}, "sites": [["Sc", "1a", 0, 0, 0], ["Sc", "2c", 0, 0, 0.2721], ["Au", "2d", "1/3", "2/3", 0.1235], ["Au", "2d", "1/3", "2/3", 0.6326], ["Zn", "2d", "1/3", "2/3", 0.4235], ["Ga", "2d", "1/3", "2/3", 0.8633]], "relaxed_in": "r²SCAN", "starting_structure": "a calculated one from the Alexandria database"}, "values": {"filled_shells": {"Sc 3d": {"electrons_per_atom": 1.9, "centre_eV": -2.34, "lower_mark_eV": -6.3, "upper_mark_eV": -0.3}, "Au 5d": {"electrons_per_atom": 9.6, "centre_eV": -5.32, "lower_mark_eV": -6.5, "upper_mark_eV": -4.3}, "Zn 3d": {"electrons_per_atom": 10.0, "centre_eV": -7.43, "lower_mark_eV": -7.6, "upper_mark_eV": -6.4}, "Ga 4s": {"electrons_per_atom": 1.3, "centre_eV": -7.0, "lower_mark_eV": -9.2, "upper_mark_eV": -2.4}, "Ga 4p": {"electrons_per_atom": 2.8, "centre_eV": -3.15, "lower_mark_eV": -6.5, "upper_mark_eV": -0.6}}, "states_at_the_fermi_level_per_eV_per_atom": 0.43, "mean_states_per_eV_per_atom_in_ranges_from_the_fermi_level": {"−1.5 to 0 eV": 0.43, "−0.3 to 0 eV": 0.42, "0 to 0.3 eV": 0.49, "0 to 1.5 eV": 0.58}, "shares_at_the_fermi_level_percent": {"Sc 3d": 52, "Ga 4p": 15, "Au 5d": 6, "Ga 4s": 1, "the rest": 27}, "states_at_the_fermi_level_per_eV_per_atom_of_its_element": {"Sc 3d": 0.81, "Au 5d": 0.074, "Zn 3d": 0.005, "Ga 4s": 0.013, "Ga 4p": 0.35}}, "ground_state": {"method": "r²SCAN", "program": "our DFT code", "energy_above_hull_meV_per_atom": 59, "magnetic_order": "none"}, "notes_on_the_results": {"notes": ["Within 1.5 eV of the Fermi level the density of states, per eV and atom and averaged over about 0.1 eV, is highest (1.00) at +0.95 eV. It stays above half of that from +0.38 to +1.13 eV. Within 1.5 eV of the Fermi level it is lowest (0.26) at +1.25 eV."]}, "run_times": {"this_property": ["Our DFT code, r²SCAN single point with density of states (11 atoms, 243 k-points, 1,734-point k-mesh for the density of states): 48 s on 16 vCPUs (Intel Xeon)."]}}